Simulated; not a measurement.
{"formula": "Co2MnSn", "space_group": "Fm-3m", "property": "orbital make-up of the electronic states", "method": {"name": "r²SCAN, with Löwdin's projections of the states", "program": "our DFT code", "known_error": "In our tests on 61 crystals, our DFT code and VASP agreed within 0.05 eV on a centre and 1 point on a share nine times in ten, but another choice of orbitals often changes a share by 10 to 60% of itself, and typically moves a centre by 0.1 eV, or by 0.3 for an early metal's d and 0.7 for a metal's p."}, "notes": ["Our DFT code projects the states on free atoms' orbitals, made orthogonal by Löwdin's method, and our own script averages over energy, so counts and shares are approximate.", "A shell's centre is the mean energy of the middle 80% of its filled states, over all its element's atoms, and its marks are the means around their 10% and 90% points. Its count includes its share of the bonds, so a formally empty shell has one too.", "Energies are from the Fermi level, and states are counted down to −12 eV, or −17 for Sn 5s and Sn 5p. A shell may have gaps between its marks, so its centre is a mean and needn't be a level. Weight in a distant band can pull a mark far out, and the centre too.", "Densities of states are of both spins, and are converged to about 5%, except beside narrow peaks and in dips. Those at the Fermi level are averaged over about 0.1 eV, so beside a steep edge they take in its tail.", "The rest of the states lies in shells that aren't named, such as most elements' outer s, or in no orbital, as between the atoms. Most metals' empty p shells aren't projected on, so their neighbours' counts and shares take in part of that weight.", "These states are calculated without spin–orbit coupling, which would split Sn 5p.", "The remaining notes are on the crystal's structure and ground state.", "A non-collinear magnetic order, of which none was calculated, may be lower.", "r²SCAN can give a metal moments that are too large, or that the real one lacks, and can choose the wrong order."], "values": {"filled_shells": {"Co 3d": {"electrons_per_atom": 8.0, "centre_eV": -1.66, "lower_mark_eV": -3.6, "upper_mark_eV": -0.6}, "Mn 3d": {"electrons_per_atom": 5.7, "centre_eV": -2.29, "lower_mark_eV": -4.2, "upper_mark_eV": -0.9}, "Sn 5s": {"electrons_per_atom": 1.4, "centre_eV": -8.64, "lower_mark_eV": -10.2, "upper_mark_eV": -4.5}, "Sn 5p": {"electrons_per_atom": 3.2, "centre_eV": -4.08, "lower_mark_eV": -6.1, "upper_mark_eV": -1.5}}, "states_at_the_fermi_level_per_eV_per_atom": 0.38, "mean_states_per_eV_per_atom_in_ranges_from_the_fermi_level": {"−1.5 to 0 eV": 1.95, "−0.3 to 0 eV": 0.62, "0 to 0.3 eV": 0.3, "0 to 1.5 eV": 0.2}, "shares_at_the_fermi_level_percent": {"Co 3d": 56, "Mn 3d": 21, "Sn 5p": 12, "Sn 5s": 2, "the rest": 10}, "states_at_the_fermi_level_per_eV_per_atom_of_its_element": {"Co 3d": 0.43, "Mn 3d": 0.32, "Sn 5s": 0.025, "Sn 5p": 0.18}}, "structure": {"cell": {"a": 5.951}, "sites": [["Co", "8c", 0.25, 0.25, 0.25], ["Mn", "4a", 0, 0, 0], ["Sn", "4b", 0.5, 0.5, 0.5]], "relaxed_in": "r²SCAN", "starting_structure": "a measured one from the Crystallography Open Database"}, "ground_state": {"method": "r²SCAN", "program": "our DFT code", "energy_above_hull_meV_per_atom": 0, "magnetic_order": "ferromagnetic"}, "notes_on_the_results": {"notes": ["Within 1.5 eV of the Fermi level the density of states, per eV and atom and averaged over about 0.1 eV, is highest (4.08) at −1.40 eV. It stays above half of that from −1.63 to −0.78 eV. Within 1.5 eV of the Fermi level it is lowest (0.15) at +1.30 eV."]}, "run_times": {"this_property": ["Our DFT code, r²SCAN single point with density of states (4 atoms, 10×10×10 k-mesh, 19×19×19 k-mesh for the density of states, spin-polarised): 30 s on 4 vCPUs (Intel Xeon)."]}}